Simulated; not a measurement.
{"formula": "Cs4PbBr6", "space_group": "R-3c", "property": "the optical frequencies, with the atoms that move in each", "method": {"name": "lattice dynamics at Γ, starting from the crystal as relaxed in PBE", "program": "our DFT code", "run_in": "PBE", "as_run": ["Our DFT code calculated the vibrations at Γ by perturbation theory in PBE, for the relaxed crystal."], "in_general": "The harmonic frequencies at the zone centre of the primitive cell are calculated in the ground state's own method and magnetic order, for a metal or an insulator. They leave out the longitudinal shift, anharmonicity and the rest of the zone, so they can't show that a crystal is stable. Against 15 or more crystals' measurements, r²SCAN's and HSE06's highest frequency was typically 2 or 3% off, more if soft. Our DFT code gives the force constants, or VASP the forces on displaced atoms, from which our own scripts take them. The scripts impose the crystal's symmetry and the acoustic sum rule, and find the modes."}, "notes": ["Our DFT code calculated the vibrations at Γ by perturbation theory in PBE, for the relaxed crystal."], "caution": "Some of these results are doubtful; see the notes after them.", "values": {"lowest_optical_vibration_at_Γ_in_cm⁻¹": 19, "highest_vibration_at_Γ_without_the_longitudinal_shift_in_cm⁻¹": 115}, "structure": {"cell": {"a": 14.068, "c": 17.565}, "sites": [["Cs", "6a", 0, 0, 0.25], ["Cs", "18e", 0.3759, 0, 0.25], ["Pb", "6b", 0, 0, 0], ["Br", "36f", 0.0293, 0.1908, 0.3987]], "relaxed_in": "PBE", "starting_structure": "a measured one from the Crystallography Open Database"}, "notes_on_the_results": {"notes": ["Optical vibrations at Γ in cm⁻¹, each with the element that has the largest share of its kinetic energy: 19 (×2, 65% Cs), 30 (86% Cs), 30 (×2, 40% Br), 32 (52% Cs), 33 (×2, 80% Cs), 34 (63% Cs), 35 (39% Pb), 36 (×2, 98% Cs), 37 (×2, 59% Cs), 39 (62% Cs), 39 (51% Br), 40 (×2, 73% Cs), 43 (57% Cs), 43 (×2, 87% Cs), 44 (55% Cs), 45 (86% Br), 48 (67% Br), 48 (×2, 55% Cs), 50 (×2, 52% Br), 50 (×2, 57% Br), 51 (57% Cs), 51 (82% Br), 54 (×2, 76% Br), 57 (×2, 85% Br), 58 (×2, 69% Br), 61 (79% Cs), 64 (×2, 84% Br), 67 (×2, 94% Br), 70 (×2, 77% Br), 72 (×2, 82% Br), 75 (56% Br), 78 (100% Br), 79 (99% Br), 83 (54% Cs), 83 (×2, 52% Pb), 89 (38% Pb), 92 (52% Pb), 93 (×2, 100% Br), 97 (×2, 54% Br), 99 (×2, 96% Br), 114 (99% Br), 115 (100% Br). In a polar crystal these are the transverse frequencies.", "The lowest frequency is too near zero to tell whether the crystal would distort, since for such a vibration a real one under 20 cm⁻¹ can't be told from an imaginary one.", "Each element's frequency in cm⁻¹, if one of its atoms moved in every primitive cell, all in step, with the other atoms held, as a root mean square over sites and directions: Cs 46, Pb 68 and Br 69. The root mean square of all the frequencies at Γ, with the three acoustic ones as zero, is 61 cm⁻¹."], "on_the_method": {"caveats": ["The lowest frequency is too near zero to tell whether the crystal would distort, since for such a vibration a real one under 20 cm⁻¹ can't be told from an imaginary one."]}}, "run_times": {"this_calculation": ["Our DFT code, PBE DFPT Γ-point phonons with their ground state (22 atoms, 3×3×3 k-mesh): 5.7 min on 16 vCPUs (AMD EPYC)."]}}